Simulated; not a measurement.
{"formula": "Ba2Ca3Au4", "space_group": "P2_1/c", "property": "plasma frequency and Fermi velocity", "method": {"name": "r²SCAN", "program": "The DFT code and BoltzTraP2 26.3.1", "known_error": "In our tests on 28 metals, its plasma frequencies missed the measured ones by 13% in the median and were mostly too high, most of all in the magnets Fe and FeSn, at 1.7 and 2.6 times the measured."}, "notes": ["BoltzTraP2 interpolated the bands from 6205 irreducible k-points. The sums over the Fermi surface are at 300 K, without spin–orbit coupling. The plasma frequency is Drude's, unscreened. All electrons are taken to have one mean free path λ, which isn't calculated. Correlations that make electrons heavier are left out."], "values": {"plasma_frequency_eV": 2.23, "rms_fermi_velocity_1e5_m_per_s": 3.16, "resistivity_times_mean_free_path_1e-16_ohm_m2": 33.5, "lowest_plasma_frequency_eV": 2.08, "highest_plasma_frequency_eV": 2.43, "resistivity_times_mean_free_path_along_best_axis_1e-16_ohm_m2": 28.2, "resistivity_times_mean_free_path_along_worst_axis_1e-16_ohm_m2": 37.6}, "structure": {"cell": {"a": 8.294, "b": 8.313, "c": 8.19, "beta": 109.68}, "sites": [["Ba", "4e", 0.3083, 0.1733, 0.4346], ["Ca", "2a", 0, 0, 0], ["Ca", "4e", 0.2482, 0.6681, 0.2515], ["Au", "4e", 0.0012, 0.6269, 0.872], ["Au", "4e", 0.4123, 0.5416, 0.6299]], "relaxed_in": "r²SCAN", "starting_structure": "a calculated one from the Alexandria database"}, "ground_state": {"method": "r²SCAN", "program": "dft", "energy_above_hull_meV_per_atom": 0, "magnetic_order": "none"}, "notes_on_the_results": {"notes": ["The plasma frequency is 2.43 eV along b, 2.17 at 11° from [10−1] and 2.08 at 12° from [101], with a root mean square of 2.23. On their own k-mesh, these sums have 0.56 states per eV and atom at the Fermi level.", "The resistivity times λ is 28.2 × 10⁻¹⁶ Ω m² along b, 36.3 at 10° from [10−1] and 37.6 at 11° from [101], with a harmonic mean of 33.5."]}, "run_times": {"this_property": ["r²SCAN single point with band energies, 19 runs (18 atoms, 90 k-points): from 23 s (bands at 50 k-points) to 2.4 min (bands at 887 k-points) on 16 vCPUs (AMD EPYC), summing to 29 min.", "BoltzTraP2, band interpolation and Boltzmann transport, 5 runs (18 atoms, 8 bands): from 2 s (50 irreducible k-points) to 20 s (2,172 irreducible k-points) on 4 vCPUs (AMD EPYC), summing to 32 s.", "BoltzTraP2, band interpolation and Boltzmann transport (18 atoms, 8 bands, 6,205 irreducible k-points): 1.7 min on 32 vCPUs (AMD EPYC).", "Together these used 8.8 vCPU-hours."]}}